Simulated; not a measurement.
{"property": "how strain changes a hop's barrier", "host": "wurtzite GaN", "formula": "GaN", "defect": "an interstitial W", "symbol": "W_i", "method": "Plane-wave PAW DFT, in a supercell of 156 sites with one k-point away from Γ, Gaussian smearing of 0.01 eV and no symmetry, at 0 K and without vibrations, dispersion or spin–orbit coupling. The starts are the lowest form and the highest saddle of the lowest path for long-range travel that a search with elastic bands had found in r²SCAN, without strain and with an older build. r²SCAN relaxed the atoms to 0.005 eV/Å without strain, and to 0.01 at each strain of the series. The saddle, to twice those forces, came from a minimum-mode search that tested its curvature and order once but not its ends, and was mostly followed by relaxations across that mode and our own Newton steps along it. HSE06, PBEsol and DD-r²SCAN each moved the atoms again, without strain. Each method has its own lattice and elastic constants, and its cutoff's middle is 570 eV in r²SCAN, 510 eV in HSE06, 510 eV in PBEsol and 570 eV in DD-r²SCAN. DD-r²SCAN is a dielectric-dependent global hybrid on r²SCAN, whose 18.4% of exact exchange is the inverse of r²SCAN's optical permittivity. Each relaxed cell was searched for lower electronic states, with an open shell's net spin held. A strained one starts from the unstrained structure and magnetic order, so another form may come lower under strain. Dipoles come from the stress less the perfect supercell's, averaged over the defect's own symmetry. Charged formation energies have Kumagai and Oba's correction, with r²SCAN's static permittivity and its slope in the strain. Their dipoles take the band edge's own slope, in place of the program's estimated offset. A barrier is a plain difference of energies.", "known_error": "This kind missed its check against measurements. The main methods missed five measured migration volumes, all small, by 93% of their mean size on average. Only one was in a host with a gap, germanium, where r²SCAN has the right sign but over twice the size. No saddle's anisotropy was checked. A migration volume can depend on the supercell's size, mostly in oxides and Ge. In r²SCAN a larger supercell changed 13 of 77 migration volumes by over 10% and 0.5 Å³, with a median of 19% among those. Ten of them were among the 32 in oxides, and two among the five in Ge.", "definitions": "Strain and stress are positive in tension. The conventional cell's a lies along x and its b in the plane of x and y, and tensors are listed as xx, yy, zz, yz, xz and xy. The elastic dipole is minus the formation energy's slope in the strain, with the atoms' chemical potentials fixed. The relaxation volume is that energy's slope in the pressure, where 1 Å³ is 6.24 meV/GPa. It's the crystal's change of volume at a fixed number of sites. An atom's listed neighbours are only its nearest, and may leave out bonds that are over about a tenth longer. A charged defect's values depend on where its electrons go, and have the Fermi level tied to the valence band's top unless they name the conduction band. Where a strain splits either edge, dipoles and slopes take its mean. The barrier is the saddle's energy over the lowest form's, which needn't lie beside it, and leaves out the defect's formation. The migration dipole is the saddle's less the mean over the lowest form's orientations, and a positive migration volume means that pressure raises the barrier. Under biaxial strain the crystal is a film on the named plane with a free face, and under uniaxial stress a bar along the named direction with free sides, both by linear elasticity. Slopes are for the printed orientation under each equivalent plane or direction. The series takes at each sign the one that lowers the energy most, as if the defect could turn, and does so for the form and the saddle separately, so it gives the easiest copy of this hop, which needn't be enough for long-range travel. The barrier's slopes hold only while a strain splits the lowest form's orientations by less than kT.", "notes": ["In its lowest form the added W has taken a site of Ga, and the atom between the sites is the Ga that it ousted.", "This charge needn't be the stable one at a given Fermi level.", "The series changes the barrier by more than the margin at which the search met another path's top. No such rival was strained, so at the larger strains this needn't be the barrier to travel.", "Without strain, one such path runs only within one plane, or any equivalent one, and the search found none as low that spreads further.", "All the methods share a supercell and k-point that needn't have the host's symmetry. Where an unpaired electron has nearly equal orbitals to choose from, that can pick one or turn the dipole.", "PBEsol has no value for the saddle, since an atom moved 0.45 Å from r²SCAN's structure.", "At a biaxial strain of -2% in r²SCAN, the saddle may have changed its form, as an atom moved 0.41 Å and its energy is 37 meV higher than the stresses account for."], "host_crystal": {"space_group": "P6_3mc", "a_b_c_Å": {"r²SCAN": [3.184, 3.184, 5.184], "HSE06": [3.185, 3.185, 5.178], "PBEsol": [3.183, 3.183, 5.185], "DD-r²SCAN": [3.171, 3.171, 5.157]}, "volume_per_atom_Å3": {"r²SCAN": 11.38, "HSE06": 11.37, "PBEsol": 11.37, "DD-r²SCAN": 11.23}, "bulk_modulus_GPa": {"r²SCAN": 196, "HSE06": 199, "PBEsol": 189, "DD-r²SCAN": 209}, "elastic_constants_in_r²SCAN_GPa": {"C11": 362, "C12": 133, "C13": 94, "C33": 400, "C44": 98, "C66": 115}, "band_gap_eV": {"r²SCAN": 2.37, "HSE06": 3.22, "PBEsol": 1.89, "DD-r²SCAN": 3.81}, "gap_under_pressure_meV_per_GPa": {"r²SCAN": 35.7, "HSE06": 38.6, "PBEsol": 34.9, "DD-r²SCAN": 37.6}}, "lowest_form": {"charge": 3, "net_spin_μB": 1, "structure_in_r²SCAN": {"point_group_within_0.04_Å": "m", "in_words": "One W has 3 N at 1.97 to 1.99 Å, 1 Ga at 2.41 Å and 2 N at 2.48 to 2.53 Å, and lies 0.51 Å from a site of Ga, which in the perfect crystal has 4 neighbours at a mean 1.95 Å. One Ga lies between the sites, with 3 N at 1.94 to 1.95 Å, 1 W at 2.41 Å and 5 Ga at 2.48 to 2.56 Å. The largest moments, in μB, are 0.80 on W.", "nearest_atoms_Å": ["W 0.72 0.41 -0.87", "Ga -0.72 -0.41 0.87", "N 0.84 0.48 1.61", "N -0.79 -2.24 1.56", "N -2.33 0.44 1.56", "N 2.42 1.40 -0.97", "N 0.80 -1.55 -1.16", "N -0.94 1.47 -1.16", "Ga -0.84 -2.45 -0.54", "Ga -2.54 0.50 -0.54", "Ga 0.97 -1.45 2.37", "Ga -0.76 1.57 2.37", "N 0.78 0.45 -3.40", "Ga -2.54 -1.46 2.34"]}, "Bader_charges_and_volumes_in_r²SCAN": "W +1.88 e and 13.2 Å³; Ga +1.09 e and 9.1 Å³; the perfect host's Ga +1.67 e and 9.2 Å³; the perfect host's N -1.67 e and 13.6 Å³", "elastic_dipole_eV": {"r²SCAN": [30.2, 30.8, 20.2, 2.3, 4.0, -0.5], "HSE06": [29.0, 29.9, 18.9, 2.5, 4.3, -0.8], "PBEsol": [29.5, 29.8, 18.2, 2.2, 3.8, -0.3], "DD-r²SCAN": [30.2, 31.2, 19.9, 2.4, 4.2, -0.8]}, "relaxation_volume_Å3": {"r²SCAN": 22.1, "HSE06": 20.9, "PBEsol": 21.9, "DD-r²SCAN": 20.7}, "relaxation_volume_with_the_Fermi_level_at_the_conduction_band_Å3": {"r²SCAN": 39.2, "HSE06": 39.4, "PBEsol": 38.7, "DD-r²SCAN": 38.8}}, "saddle": {"charge": 3, "net_spin_μB": 1, "structure_in_r²SCAN": {"point_group_within_0.04_Å": "1", "in_words": "One W lies between the sites, with 3 N at 1.93 to 1.99 Å, 1 Ga at 2.29 Å and 2 Ga at 2.62 to 2.65 Å. One N has 4 Ga at 1.79 to 2.00 Å, and lies 0.64 Å from a site of N, which in the perfect crystal has 4 neighbours at a mean 1.95 Å. One Ga lies between the sites, with 1 N at 1.79 Å, 1 W at 2.29 Å and 1 Ga at 2.35 Å. A site of Ga, which in the perfect crystal has 4 neighbours at a mean 1.95 Å, is empty, with 1 N at 1.97 Å, 2 N at 2.13 to 2.15 Å and 1 N at 2.58 Å from its middle. The host's other largest moves are Ga by 0.46 Å and Ga by 0.32 Å. The largest moments, in μB, are 0.61 on W.", "nearest_atoms_Å": ["N -1.50 -1.02 -0.80", "Ga -0.67 0.10 0.34", "W 1.52 0.76 0.43", "N 0.79 2.18 -0.65", "Ga -1.02 -0.79 -2.65", "Ga -1.05 -2.73 0.00", "N 2.32 -0.70 -0.58", "N 0.78 0.15 2.17", "Ga -2.97 0.15 -0.12", "Ga 2.44 3.18 0.02", "Ga 4.06 0.16 0.00"]}, "Bader_charges_and_volumes_in_r²SCAN": "W +1.72 e and 12.7 Å³; N -1.63 e and 12.9 Å³; Ga +1.08 e and 11.3 Å³", "elastic_dipole_eV": {"r²SCAN": [35.1, 32.5, 20.0, -0.8, 5.6, 5.4], "HSE06": [33.0, 31.4, 19.4, -1.2, 5.3, 5.4], "DD-r²SCAN": [33.4, 32.6, 20.4, -1.5, 4.9, 5.3]}, "relaxation_volume_Å3": {"r²SCAN": 23.8, "HSE06": 22.5, "DD-r²SCAN": 22.1}, "relaxation_volume_with_the_Fermi_level_at_the_conduction_band_Å3": {"r²SCAN": 41.0, "HSE06": 41.1, "DD-r²SCAN": 40.2}}, "hop": {"largest_moves_between_its_ends": "W by (-2.1, -0.6, -1.3) Å, Ga by (-1.2, 0.9, 1.4) Å and Ga by (-0.1, 0.2, 0.9) Å", "barrier_eV": {"r²SCAN": 1.26, "HSE06": 1.35, "DD-r²SCAN": 1.43}, "migration_dipole_eV": {"r²SCAN": [4.6, 2.0, -0.1, -0.8, 5.6, 5.4], "HSE06": [3.6, 2.0, 0.5, -1.2, 5.3, 5.4], "DD-r²SCAN": [2.8, 2.0, 0.6, -1.5, 4.9, 5.3]}, "migration_volume_Å3": {"r²SCAN": 1.8, "HSE06": 1.6, "DD-r²SCAN": 1.4}, "slopes_of_the_barrier": {"meV_per_%_of_biaxial_strain": {"(0 0 1)": {"r²SCAN": -67, "HSE06": -53, "DD-r²SCAN": -45}}, "meV_per_%_of_strain_under_uniaxial_stress": {"[1 0 0]": {"r²SCAN": -40, "HSE06": -29, "DD-r²SCAN": -21}, "[1 1 0]": {"r²SCAN": -75, "HSE06": -75, "DD-r²SCAN": -73}, "[0 1 0]": {"r²SCAN": 48, "HSE06": 49, "DD-r²SCAN": 49}}}, "classical_rates_with_an_assumed_prefactor_of_1e13_per_s": {"at_400_°C": {"log10_of_hops_per_s": {"r²SCAN": 3.6, "HSE06": 2.9, "DD-r²SCAN": 2.3}, "factor_at_1_GPa_of_pressure": {"r²SCAN": 0.83, "HSE06": 0.84, "DD-r²SCAN": 0.86}, "range_of_the_methods_in_decades": 1.3}, "at_1000_°C": {"log10_of_hops_per_s": {"r²SCAN": 8.0, "HSE06": 7.6, "DD-r²SCAN": 7.3}, "factor_at_1_GPa_of_pressure": {"r²SCAN": 0.91, "HSE06": 0.91, "DD-r²SCAN": 0.93}, "range_of_the_methods_in_decades": 0.7}}}, "agreement_of_the_methods": "Each of the defect's volumes and slopes has 3 to 4 methods. Of the 9 that aren't close to zero, they agree on every sign, and their range is a median 6% of the largest size.", "series_in_r²SCAN": {"hydrostatic_pressure": {"volume_change_%": [-1.5, 0.0, 1.5], "pressure_GPa": [3.05, 0.0, -2.84], "lowest_form": {"mean_distance_from_W_to_its_3_nearest_N_Å": [1.975, 1.979, 1.983]}, "saddle": {"mean_distance_from_W_to_its_3_nearest_N_Å": [1.955, 1.955, 1.955]}, "barrier_eV": [1.288, 1.258, 1.223]}, "biaxial_strain_on_(0 0 1)": {"strain_%": [-2.0, -1.0, 0.0, 1.0, 2.0], "stress_GPa": [-9.67, -4.67, 0.0, 4.32, 8.31], "volume_change_per_unit_strain": 1.53, "lowest_form": {"mean_distance_from_W_to_its_3_nearest_N_Å": [1.956, 1.968, 1.979, 1.99, 2.001]}, "saddle": {"mean_distance_from_W_to_its_3_nearest_N_Å": [1.937, 1.967, 1.955, 1.948, 1.943]}, "barrier_eV": [1.385, 1.309, 1.258, 1.179, 1.078]}, "uniaxial_stress_along_[1 0 0]_unless_another_is_named": {"strain_%": [-1.0, 0.0, 1.0], "stress_GPa": [-3.1, 0.0, 2.98], "volume_change_per_unit_strain": 0.52, "lowest_form": {"direction": ["[1 0 0]", null, "[0 1 0]"], "mean_distance_from_W_to_its_3_nearest_N_Å": [1.976, 1.979, 1.985]}, "saddle": {"direction": ["[0 1 0]", null, "[1 1 0]"], "mean_distance_from_W_to_its_3_nearest_N_Å": [1.951, 1.955, 1.951]}, "barrier_eV": [1.209, 1.258, 1.189]}}, "run_times": ["r²SCAN relaxation and search for lower states of the perfect supercell, in the DFT code (156 atoms): 181 s on 8 vCPUs (AMD EPYC).", "r²SCAN relaxation and search for lower states, in the DFT code (157 atoms): 508 s on 8 vCPUs (Intel Xeon).", "r²SCAN relaxations and searches for lower states under strain of the perfect supercell, in the DFT code, 5 runs (156 atoms): 207 to 513 s each on 8 vCPUs (AMD EPYC).", "r²SCAN relaxations and searches for lower states under strain, in the DFT code (157 atoms): 3,099 s on 8 vCPUs (Intel Xeon).", "r²SCAN saddle search and search for lower states, in the DFT code (157 atoms): 2,836 s on 8 vCPUs (Intel Xeon).", "r²SCAN saddle searches and searches for lower states under strain, in the DFT code (157 atoms): 5,787 s on 8 vCPUs (AMD EPYC).", "HSE06 relaxation and search for lower states of the perfect supercell, in the DFT code (156 atoms): 30 s on one H200.", "HSE06 relaxation and search for lower states, in the DFT code (157 atoms): 33 s on one H200.", "HSE06 saddle search and search for lower states, in the DFT code (157 atoms): 54 s on one H200.", "PBEsol relaxation and search for lower states of the perfect supercell, in the DFT code (156 atoms): 77 s on 8 vCPUs (AMD EPYC).", "PBEsol relaxation and search for lower states, in the DFT code (157 atoms): 171 s on 8 vCPUs (AMD EPYC).", "PBEsol saddle search and search for lower states, in the DFT code (157 atoms): 1,204 s on 8 vCPUs (AMD EPYC).", "DD-r²SCAN relaxation and search for lower states of the perfect supercell, in the DFT code (156 atoms): 40 s on one H200.", "DD-r²SCAN relaxation and search for lower states, in the DFT code (157 atoms): 46 s on one H200.", "DD-r²SCAN saddle search and search for lower states, in the DFT code (157 atoms): 92 s on one H200."]}